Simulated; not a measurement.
{"material": "amorphous Ge₁₄Te₈₆", "nominal_atomic_percent": {"Ge": 14.0, "Te": 86.0}, "how_its_cells_were_made": "A learned potential (a NEP) cooled 6 melts of about 100 atoms (starting temperature 1200 K) at 0.7 K/ps, under 0.3 GPa, and another, PET-MAD, annealed them. VASP, in r²SCAN+rVV10 without spin, then relaxed each glass's atoms and volume at 0 K. The melts were cooled under a load, which was chosen to bring six trial glasses near their measured densities. So fast a quench leaves more disorder than a real glass has, and the composition may really crystallise or unmix.", "cell": "Number 5 of 6. One cell's values scatter about the glass's.", "atoms_in_the_cell": {"Ge": 14, "Te": 86}, "structure": {"method": "A learned potential's quench, last relaxed in r²SCAN+rVV10 by our DFT code.", "cubic_cell_side_angstrom": 15.423, "positions_angstrom": {"Ge": [[3.08, 10.01, 3.82], [5.17, 7.12, 6.06], [4.67, 0.92, 7.2], [3.81, 13.27, 14.32], [13.18, 4.06, 13.18], [1.32, 4.12, 11.49], [8.28, 9.01, 7.41], [1.67, 8.87, 7.24], [2.78, 1.14, 10.07], [9.18, 5.84, 15.28], [6.1, 4.95, 1.7], [10.97, 1.65, 15.18], [11.3, 9.27, 1.52], [6.86, 13.75, 12.5]], "Te": [[5.25, 15.39, 13.73], [11.35, 3.01, 8.62], [6.02, 13.16, 5.75], [14.23, 12.38, 8.2], [5.19, 11.09, 14.95], [0.43, 15.34, 9.86], [7.62, 8.18, 0.13], [11.93, 0.34, 8.79], [10.46, 0.93, 2.25], [2.83, 12.58, 11.97], [7.16, 1.73, 6.87], [9.4, 11.24, 10.46], [11.38, 6.43, 6.54], [3.36, 5.38, 14.62], [15.31, 5.58, 13.2], [0.66, 8.3, 0.65], [0.58, 4.51, 1.9], [6.35, 10.49, 8.36], [12.61, 15.4, 13.97], [9.02, 7.08, 9.12], [0.1, 12.21, 15.03], [2.79, 11.17, 6.16], [13.83, 14.63, 1.62], [15.03, 3.46, 9.61], [0.71, 10.11, 2.69], [8.86, 13.35, 14.17], [7.46, 8.05, 5.1], [7.43, 13.73, 1.08], [1.9, 9.7, 9.85], [3.59, 1.65, 1.01], [3.33, 7.34, 12.7], [14.2, 0.86, 6.7], [12.21, 10.98, 15.11], [13.35, 3.12, 5.04], [8.85, 5.27, 6.01], [2.08, 13.99, 0.67], [8.86, 10.01, 2.0], [12.66, 3.56, 0.26], [11.59, 12.69, 11.24], [12.54, 9.65, 3.79], [11.69, 6.97, 0.47], [0.83, 2.11, 0.62], [14.11, 6.27, 9.63], [3.19, 5.66, 10.48], [10.22, 2.7, 6.11], [1.39, 10.01, 13.95], [10.47, 11.95, 3.98], [8.61, 4.73, 2.26], [5.39, 4.56, 6.0], [3.23, 7.43, 4.31], [2.71, 2.09, 12.5], [10.32, 15.28, 11.33], [14.58, 6.57, 6.84], [14.97, 10.87, 10.66], [9.52, 2.99, 11.62], [4.86, 8.13, 8.52], [10.22, 10.75, 6.72], [5.12, 11.02, 2.54], [8.12, 14.91, 5.47], [11.41, 13.18, 1.26], [12.44, 8.18, 12.74], [0.64, 3.77, 4.53], [4.39, 14.63, 9.24], [7.68, 15.0, 10.31], [5.53, 7.53, 1.96], [8.6, 2.2, 14.17], [11.07, 5.25, 12.09], [12.84, 14.13, 5.59], [3.12, 0.64, 5.15], [4.31, 13.88, 3.68], [1.31, 13.42, 7.9], [8.11, 7.82, 11.58], [7.76, 0.98, 1.74], [13.63, 1.82, 11.93], [0.25, 13.88, 12.39], [14.4, 9.38, 6.97], [14.81, 13.32, 3.87], [5.7, 11.42, 12.05], [5.97, 4.46, 14.53], [12.01, 5.69, 3.88], [4.51, 3.33, 3.13], [3.26, 2.94, 8.2], [12.93, 8.96, 9.92], [8.91, 12.8, 8.17], [14.22, 7.29, 3.56], [9.96, 9.4, 13.06]]}}, "density": {"method": "The volume that VASP's r²SCAN+rVV10 gave after the learned potential's quench.", "known_error": "It was about 4% under the measured density in 32 chalcogenide glasses and films.", "g_per_cm3": 5.43}, "thermal_conductivity": {"method": "Calculated by the harmonic theory of Allen and Feldman, in r²SCAN+rVV10 without spin, by our plane-wave PAW DFT code. That relaxed the cell's atoms again at its volume, to 0.003 eV/Å, and found its force constants by perturbation theory, at 300 eV and Γ. They were interpolated to 4×4×4 wavevectors, with the long-ranged forces of the Born charges. A mode's diffusivity sums its couplings to the others by the heat flux, and we gave that sum's delta function a Gaussian's standard deviation of 0.26 meV, which is four spacings of the lower half of the modes. The modes have Bose–Einstein statistics, and the structure is frozen at every temperature. Anharmonicity, the long free paths of sound waves, any electrons' heat and a film's interfaces are left out.", "known_error": "It usually reads low, and it failed its check on changes. For about 35 chalcogenide glasses and films at room temperature, it gave a median of about 0.75 of the measured value, and 0.6 to 1.15 for eight in ten. Most bulk selenides read about 0.7, as did Ge₂Sb₂Te₅, the best-measured film, while one laboratory's films and two Te-rich glasses mostly read high. It followed the changes among bulk Ge–Ga–Se glasses, but among like tellurides it did worse than assuming none. Other temperatures are unchecked, and many such glasses soften or crystallise below 600 K.", "at_300_k_w_per_m_k": 0.12, "along_x_y_and_z_at_300_k_w_per_m_k": [0.112, 0.126, 0.121], "by_temperature_w_per_m_k": {"100 K": 0.114, "150 K": 0.118, "200 K": 0.119, "250 K": 0.12, "300 K": 0.12, "400 K": 0.12, "500 K": 0.121, "600 K": 0.121}}, "dielectric_response": {"method": "Perturbation theory in r²SCAN+rVV10 by our DFT code, on one shifted k-point, with the ions' part from the harmonic modes at Γ. One soft mode can dominate that part in a cell.", "known_error": "These weren't checked against measurements, and defect levels in a quenched cell's gap can inflate them. In 99 chalcogenide cells the electronic constant was a median 6% above that of a method in VASP, and the static one 9%. In this cell, the program warned that the k-points may be too few for this response.", "electronic_dielectric_constant": 17.4, "static_dielectric_constant": 37.5, "mean_born_charges_e": {"Ge": 2.07, "Te": -0.34}}, "run_times": ["r²SCAN+rVV10 relaxation, perturbation theory with a field and Allen–Feldman sums in our DFT code (100 atoms): 3,480 s on 16 vCPUs (AMD EPYC)."]}